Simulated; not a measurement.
{"formula": "SrSnS2", "space_group": "P2_1/c", "property": "lattice thermal conductivity", "of": {"temperature_K": 600}, "method": {"name": "the phonons' Boltzmann equation with three-phonon, four-phonon and isotope scattering, and wave-like tunnelling between branches, on forces from r²SCAN+rVV10", "program": "The DFT code, phono3py 4.13 and FourPhonon 1.3, with our own scripts for the force constants", "known_error": "In our tests near 300 K, some in PBEsol, crystals that were too anharmonic for this method or had imaginary modes came out at 0.3 to 4 times the measured value."}, "notes": ["The crystal is taken as perfectly ordered, and any mixing of its elements on one kind of site, as in a solid solution, would usually lower the conductivity, and greatly if their masses differ widely.", "An element's sites are numbered in the order in which the structure lists them.", "Wavevectors q are in the reciprocal axes of the conventional cell.", "The values leave out spin–orbit coupling.", "The remaining notes are on the crystal's structure and ground state.", "The gap in r²SCAN+rVV10 is typically 20 to 30% too narrow, by our tests."], "caution": "Some of these results are doubtful; see the notes after them.", "values": {"conductivity_W_per_m_K": null}, "structure": {"cell": {"a": 5.94, "b": 11.751, "c": 5.986, "beta": 95.4}, "sites": [["Sr", "4e", 0.0451, 0.1226, 0.2617], ["Sn", "4e", 0.4688, 0.6265, 0.7041], ["S", "4e", 0.097, 0.1236, 0.7663], ["S", "4e", 0.4479, 0.6543, 0.1357]], "relaxed_in": "r²SCAN+rVV10", "starting_structure": "a calculated one from the Open Quantum Materials Database"}, "ground_state": {"method": "r²SCAN+rVV10", "program": "dft", "energy_above_hull_meV_per_atom": 0, "magnetic_order": "none"}, "notes_on_the_results": {"notes": ["The conductivity isn't settled, since in displacements as large as thermal motion's at 600 K the cubic forces are 31.9% of the harmonic ones, and we trust force constants of the lattice at rest only up to 30%. Its phonons' widths are on average 4.4% of their frequencies. The fitted force constants give no imaginary phonon.", "The solution itself came to 1.22 W/(m K), as a mean over directions. That and the figures below may be far off, and count as no values. In our tests, crystals that were too anharmonic mostly came out at 0.4 to 0.9 times their measured conductivities, but CuI at 4 times. The force constants were fitted to the forces in 86 randomly displaced supercells, with Born charges found by perturbation theory with r²SCAN.", "By direction, the solution came to 1.36 W/(m K) along a, 0.89 along b and 1.44 along c, and its principal values are 0.89, 1.23 and 1.54. The lowest lies along b.", "The heat capacity is 1.57 MJ/(m³ K). In displacements as large as classical thermal motion's, the cubic forces are 32% of the harmonic ones. The strongest bonds set that figure, which says little of a loosely held atom. Over all the modes, most of which carry little heat, the phonons' widths are on average 4.4% of their frequencies. Four-phonon collisions make 12% of the scattering of those that carry the heat.", "Half of the heat is carried by phonons below 42 cm⁻¹, and nine tenths below 128, in a spectrum that reaches 298 and whose widest gap runs from 158 to 175. Half is carried by free paths of over 7.9 nm, in modes that hold 2.0% of the heat capacity. Half is carried by phonons that are faster than 1.7 km/s, and half by those that live longer than 4.8 ps. These medians follow whichever modes still carry the heat, so more scattering can raise them.", "By frequency, in steps of 25 cm⁻¹ from zero, the shares of the heat are 21, 37, 15, 10, 6, 5, 0, 0 and 2%, with 3% above 225. By branch, counted from the lowest at each wavevector, the first 6 carry 22, 22, 15, 3, 4 and 3%, and the other 42 together 32%.", "These are the 8 modes with the largest shares of the heat on this mesh of 405 wavevectors, each with its number of equivalent wavevectors, its frequency, speed and lifetime, and their joint share: branch 2 at q = (0, 1/5, 0), ×2, 12 cm⁻¹, 2.1 km/s, 85 ps, 3.1%; branch 2 at q = (0, 0, 1/9), ×2, 12 cm⁻¹, 2.0 km/s, 66 ps, 2.4%; branch 3 at q = (1/9, 0, 0), ×2, 29 cm⁻¹, 4.5 km/s, 9.2 ps, 1.7%; branch 1 at q = (1/9, 1/5, 0), ×4, 15 cm⁻¹, 1.9 km/s, 30 ps, 1.7%; branch 3 at q = (1/9, 1/5, 0), ×4, 31 cm⁻¹, 3.7 km/s, 7.8 ps, 1.6%; branch 3 at q = (0, 0, 1/9), ×2, 29 cm⁻¹, 4.4 km/s, 8.3 ps, 1.4%; branch 1 at q = (0, 0, 1/9), ×2, 12 cm⁻¹, 1.9 km/s, 42 ps, 1.4%; branch 2 at q = (1/9, 0, 0), ×2, 11 cm⁻¹, 1.8 km/s, 41 ps, 1.3%. The modes nearest Γ also stand for the longer waves that the mesh misses, so their shares, and those of the lowest frequencies, depend on the mesh.", "It would be 12% higher without four-phonon scattering, the same with one isotope of each element, and 1% lower by relaxation times, which treat every collision as resisting the flow. Tunnelling between modes gives 15% of it, or 0.19 W/(m K), which is left out of the shares of the heat above. Our own correction for the longest sound waves, which phono3py's mesh samples poorly, gives 9% of the conductivity. In grains of 100 nm, whose walls scatter every phonon, it is 1.05 W/(m K), or 86% as much. That includes 0.19 W/(m K) of tunnelling, which was calculated again with the walls' scattering added to the modes' widths. Of the heat in those grains, tunnelling aside, half is carried below 49 cm⁻¹ and nine tenths below 134, and the lowest three branches carry 52%. With tunnelling, the conductivity within such a grain is 1.20 W/(m K) along a, 0.74 along b and 1.24 along c. Tunnelling isn't calculated again for the mean values without four-phonon scattering and with one isotope of each element, but is held at 0.19 W/(m K).", "By the fitted force constants, the lowest optical mode at Γ is 34 cm⁻¹, moving the atoms mostly along a, with 43% of its kinetic energy on Sr, 34% on Sn and 23% on S (13% on S2); and the lowest mode of the waves that double the cell, at q = (0, 1/2, 0), is 20 cm⁻¹, moving the atoms mostly along a, with 39% of its kinetic energy on Sn, 37% on Sr and 23% on S (13% on S2 and 11% on S1). Under 40 cm⁻¹ the fit can be off by tens of cm⁻¹, and can hide a weak instability. A mode can be low because its atoms are heavy, so these shares needn't show which atom is held most loosely.", "At 600 K its phonons are strongly damped. Heat then also shifts their frequencies, which is left out, and can change the value by a third or more.", "A separate calculation of its harmonic spectrum, by frozen waves, found no imaginary mode at its own wavevectors."]}, "run_times": {"this_property": ["Drawing of randomly displaced supercells: 1 s on 4 vCPUs (AMD EPYC).", "r²SCAN+rVV10 single point, 90 runs: from 8 s (64 atoms, 4 k-points) to 33 s (80 atoms, 2×2×2 k-mesh) on 16 vCPUs, summing to 26 min.", "r²SCAN DFPT permittivity and Born charges with their ground state (16 atoms, 48 k-points, 256-point k-mesh for the density and further k-points of its own for the field's response): 3.2 min on 16 vCPUs (AMD EPYC).", "phono3py and FourPhonon, phonon Boltzmann transport with three-phonon scattering and randomly sampled four-phonon processes, after a fit of force constants to given forces (16 atoms, 405 three-phonon q-points): 3.6 min on 16 vCPUs (Intel Xeon).", "Together these used 8.7 vCPU-hours."]}}